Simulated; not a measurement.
{"step": "N• + H₂ → N–H + H", "site": "a dangling bond on N, backed by two Si", "place": "3.3 Å into the amorphous Si₃N₄ from interface 1, the metal face, (0001), of Al₀.₂₅Ga₀.₇₅N under Si₃N₄", "stack": "Si₃N₄ on the polar faces of Al₀.₂₅Ga₀.₇₅N", "series": ["the step X• + H₂ → X–H + H (X is the site's own atom), at the dangling bonds in a stack of Si₃N₄ on the polar faces of Al₀.₂₅Ga₀.₇₅N", "X• + H₂ → X–H + H (X is the site's own atom), at the dangling bond that H170 leaves in a stack of Si₃N₄ on the polar faces of Al₀.₂₅Ga₀.₇₅N, and in stacks of the same bonding, by the channel's share of Al"], "model": "The clean cell has 292 atoms and is 11.5 × 11.5 Å in the plane. It repeats 12 Å of Al₀.₂₅Ga₀.₇₅N and 11 Å of amorphous Si₃N₄, with no vacuum. In the plane the Al₀.₂₅Ga₀.₇₅N has r²SCAN's lattice constant of GaN (a = 3.184 Å). About a quarter of each plane's cations are Al, at random, but its band edges are an ordered alloy's. The film is one small network of about 3.0 g/cm³, which stands in for the glass. 10% of its atoms are H, which its band edges and permittivity leave out. Interface 1 has ten Ga–N and three Al–N bonds to the film. Interface 2 has seven N–Si bonds to the film, with three threefold N atoms left unbonded to it. Both faces' bonding was chosen by counting electrons, to fill every bond and to offset the crystal's polarisation. In r²SCAN the highest filled level, which lies mostly on N in the film, is 0.5 eV over the channel's valence edge. The cell has one twofold N atom, five fourfold N atoms and one fivefold Si atom. The cell has the bonds of a model of Si₃N₄ on the polar faces of GaN. That is one of 48 networks that were annealed by switching bonds under a model of springs, with 21 H atoms on chosen sorts of site. The learned potential PET-MAD relaxed the lowest, and r²SCAN chose among eight for a low energy, a clean gap, a small field in the channel and a usual density. The cell was aged until 47 anneals and pushes with PET-MAD proposed nothing that r²SCAN put 0.01 eV lower. r²SCAN then relaxed its atoms and its period. A real interface has many local structures, and this is only one.", "method": "Plane-wave PAW DFT in our DFT code, with waves that fade out about a cutoff of 510 eV and end at 561, the one k-point (¼, ¼, ¼) and 0.01 eV of Gaussian smearing. A model of springs sketched routes for this step, with its possible partners and the sides from which they meet. PET-MAD and another learned potential followed those, and proposed 2 routes. The meta-GGA r²SCAN took a single point at each one's top, and relaxed the ends of each, with all atoms free in a fixed lattice. It ran a climbing-image nudged elastic band of five inner images on 2 of them, and the one with about the lowest top is given, with a preference for the named bonds and for low ends. The screened hybrid HSE06 then relaxed that route's ends and band again. The values in the double range-separated hybrid HISS and the long-range corrected hybrid LC-ωPBE are single points on HSE06's structures. The values in r²SCAN+rVV10 and the GGA RPBE are single points on r²SCAN's structures. The periodic images of each stage's fitted dipole are removed by this study's own model of layered dielectrics. Every functional's start, top and end were solved with a search for lower electronic states. This is one step at one site of one model, and another mechanism can be lower. The energies have no vibrations, tunnelling or temperature.", "known_errors": "Against 10 measured activation energies of H₂'s reaction with dangling bonds and of the H's loss, with zero-point terms, HSE06 was 0.35 eV off on average (16% of their size). That missed our marks, but beat predicting no change between like cases. The others' mean misses were: HISS 0.36 eV (17%), r²SCAN 0.39 eV (18%). At the Si and Ge of a channel, its barriers counted from H₂ in the gas were on average 0.33 eV too low (21%), and its energies to free an H atom 0.48 eV too high (18%). Some of the measured barriers count from H₂ dissolved in the oxide, which could move that first error by 0.1 eV (6%) either way. Those are all in Si, SiGe, SiC or SiO₂, and no other material's, passivant's or step's energy was checked. In 162 cases drawn at random, a wider search from another seed found a top over 0.1 eV lower in r²SCAN for 11, by up to 1.05 eV (65% of its barrier). In 124 cases, VASP's r²SCAN barrier on the same structures differed by 0.01 eV on average (0.9%). A site alone was relaxed once from the clean stack's structure, with no search for lower forms. ", "conventions": "The reaction energy is the end's less the start's. Each is this route's own local minimum, with the reactants or the products side by side, and their lowest form can lie well under it. Atoms keep their numbers in the clean stack, but for added ones and the site's own H, which follow those, and z runs across the layers. Each near atom is given in one periodic image, so a bond may cross the cell's edge. An IAO charge is an atom's charge in our DFT code's intrinsic atomic orbitals.", "bonds_in_HSE06": {"broken": ["H293–H294"], "formed": ["N169–H293"]}, "barrier_eV": {"HSE06": 0.23, "HISS": 0.37, "LC-ωPBE": 0.33, "r²SCAN": 0.19, "r²SCAN+rVV10": 0.18, "RPBE": 0.14}, "reverse_barrier_eV": {"HSE06": 0.81, "HISS": 0.97, "LC-ωPBE": 1.03, "r²SCAN": 0.69, "r²SCAN+rVV10": 0.7, "RPBE": 0.49}, "reaction_energy_eV": {"HSE06": -0.58, "HISS": -0.6, "LC-ωPBE": -0.7, "r²SCAN": -0.5, "r²SCAN+rVV10": -0.52, "RPBE": -0.34}, "eV over the neutral dangling bond alone and H₂ in the gas": {"start": {"HSE06": 0.51, "HISS": 0.44, "LC-ωPBE": 0.49, "r²SCAN": 0.45, "r²SCAN+rVV10": 0.34, "RPBE": 0.82}, "top": {"HSE06": 0.74, "HISS": 0.8, "LC-ωPBE": 0.82, "r²SCAN": 0.65, "r²SCAN+rVV10": 0.52, "RPBE": 0.97}, "end": {"HSE06": -0.07, "HISS": -0.17, "LC-ωPBE": -0.21, "r²SCAN": -0.05, "r²SCAN+rVV10": -0.19, "RPBE": 0.48}}, "eV over the neutral passivated site alone and a free H atom": {"start": {"HSE06": 0.77, "HISS": 0.78, "LC-ωPBE": 0.89, "r²SCAN": 0.5, "r²SCAN+rVV10": 0.43, "RPBE": 0.69}, "top": {"HSE06": 1.0, "HISS": 1.14, "LC-ωPBE": 1.22, "r²SCAN": 0.69, "r²SCAN+rVV10": 0.61, "RPBE": 0.83}, "end": {"HSE06": 0.19, "HISS": 0.17, "LC-ωPBE": 0.19, "r²SCAN": 0.0, "r²SCAN+rVV10": -0.09, "RPBE": 0.35}}, "reaction_energy_between_the_separated_parts_eV": {"HSE06": -0.26, "HISS": -0.34, "LC-ωPBE": -0.4, "r²SCAN": -0.05, "r²SCAN+rVV10": -0.09, "RPBE": 0.13}, "agreement_of_the_functionals": {"spread_of_the_barrier": "0.23 eV, or 100% of HSE06's barrier", "all_give_the_reaction_energy_one_sign": true}, "paths": {"HSE06": {"distance_along_it_angstrom": [0.0, 0.62, 1.09, 1.75, 2.35, 3.09, 3.66], "uncorrected_energy_eV": [0.0, 0.02, 0.07, 0.23, -0.3, -0.51, -0.58], "lengths_angstrom": {"N169–H293": [2.06, 1.98, 1.89, 1.42, 1.02, 1.0, 1.01], "H293–H294": [0.74, 0.74, 0.75, 0.84, 1.57, 2.05, 2.28]}}, "r²SCAN": {"distance_along_it_angstrom": [0.0, 0.51, 1.13, 1.63, 2.26, 3.05, 3.7], "uncorrected_energy_eV": [0.0, 0.02, 0.08, 0.19, -0.25, -0.45, -0.5], "lengths_angstrom": {"N169–H293": [2.05, 1.96, 1.82, 1.4, 1.02, 1.01, 1.01], "H293–H294": [0.74, 0.74, 0.75, 0.85, 1.56, 2.13, 2.27]}}}, "hydrogen's_vibrations_in_r²SCAN": {"moving_atoms_with_all_others_held": ["H293", "H294"], "harmonic_modes_per_cm": {"start": [256, 289, 393, 549, 746, 4358], "top": ["856i", 253, 331, 877, 970, 2345], "end": [223, 285, 492, 719, 1035, 3406], "H₂ in the gas": [4437]}, "zero_point_energy_to_add_eV": {"barrier": {"H": -0.112, "D": -0.08}, "top_over_H₂_in_the_gas": {"H": 0.02, "D": 0.01}, "reverse_barrier": {"H": -0.086, "D": -0.061}, "reaction_energy": {"H": -0.027, "D": -0.019}}}, "rates": {"about": "Estimates as (kT/h) exp(−barrier/kT), with any zero-point term above, and with no entropy or tunnelling. They are for atoms that already lie as at that end, so the supply of a reactant isn't in them. A barrier under 0.15 eV has none, nor has a path with no top between its ends, or an end that is held or that lies over a dip. The isotope ratio is from the harmonic partition functions of the modes above. An error of 0.1 eV is a factor of 18 at 125 °C, and of 6 at 400 °C.", "forward at 125 °C": {"log10_per_second": {"HISS": 9.7, "LC-ωPBE": 10.2}, "spread_in_decades": 0.5, "rate_over_that_with_D_for_every_moving_H": 3.5}, "forward at 400 °C": {"log10_per_second": {"HISS": 11.2, "LC-ωPBE": 11.5}, "spread_in_decades": 0.3, "rate_over_that_with_D_for_every_moving_H": 2.4}, "reverse at 125 °C": {"log10_per_second": {"HSE06": 3.8, "HISS": 1.7, "LC-ωPBE": 1.0, "r²SCAN": 5.3, "r²SCAN+rVV10": 5.1, "RPBE": 7.8}, "spread_in_decades": 6.8, "rate_over_that_with_D_for_every_moving_H": 2.5}, "reverse at 400 °C": {"log10_per_second": {"HSE06": 7.7, "HISS": 6.5, "LC-ωPBE": 6.1, "r²SCAN": 8.6, "r²SCAN+rVV10": 8.6, "RPBE": 10.1}, "spread_in_decades": 4.0, "rate_over_that_with_D_for_every_moving_H": 2.0}}, "electrons_in_HSE06": {"gap of Al₀.₂₅Ga₀.₇₅N, eV": 3.72, "start": {"iao_charges": {"H293": 0.0, "H294": -0.03, "N169": -0.8}, "hirshfeld_spins": {"N169": 0.68}, "localised orbitals over the valence edge of Al₀.₂₅Ga₀.₇₅N": [{"eV": 2.37, "spin": "down", "filling": 0.0, "largest_shares": {"N169": 0.64}}]}, "top": {"iao_charges": {"H293": 0.09, "H294": 0.0, "N169": -0.87}, "hirshfeld_spins": {"N169": 0.49, "H294": 0.2}, "localised orbitals over the valence edge of Al₀.₂₅Ga₀.₇₅N": [{"eV": 2.33, "spin": "down", "filling": 0.0, "largest_shares": {"N169": 0.43, "H294": 0.22, "H293": 0.08}}]}, "end": {"iao_charges": {"H293": 0.3, "H294": -0.02, "N169": -1.02}, "hirshfeld_spins": {"H294": 0.67}, "localised orbitals over the valence edge of Al₀.₂₅Ga₀.₇₅N": [{"eV": 0.46, "spin": "up", "filling": 1.0, "largest_shares": {"H294": 0.18, "N177": 0.11, "N169": 0.07, "N236": 0.07}}, {"eV": 4.64, "spin": "down", "filling": 0.0, "largest_shares": {"H294": 0.38}}]}}, "ends_in_HSE06": {"start": [{"atom": "H293", "bonds_angstrom": {"H294": 0.742}}, {"atom": "H294", "bonds_angstrom": {"H293": 0.742}}, {"atom": "N169", "bonds_angstrom": {"Si208": 1.692, "Si199": 1.694}, "bond_angles_degrees": [112.3]}], "end": [{"atom": "H293", "bonds_angstrom": {"N169": 1.009}}, {"atom": "H294", "bonds_angstrom": {}}, {"atom": "N169", "bonds_angstrom": {"H293": 1.009, "Si208": 1.685, "Si199": 1.703}, "bond_angles_degrees": [111.2, 111.8, 118.6]}]}, "near_atoms_in_HSE06_angstrom": {"start": {"H294": [-0.69, 0.76, -0.09], "H293": [-0.03, 0.42, -0.09], "H178": [-1.03, -1.69, 0.53], "N169": [1.88, 0.56, -0.85], "N177": [-1.78, -1.41, 1.17], "H158": [-0.87, -0.35, -2.47], "N278": [-0.14, -2.37, -1.26], "H166": [-0.64, 2.36, 1.32], "Si191": [-2.91, -0.4, 0.43], "N236": [-2.78, 1.09, -0.48], "Si231": [1.44, -2.04, -1.85], "Si208": [1.79, 0.84, -2.51], "Si165": [0.51, 2.24, 2.23], "Si199": [3.27, -0.31, -0.41], "N280": [2.69, -1.92, -0.65], "N266": [1.52, -0.8, -3.01], "N243": [0.69, 2.02, -2.93], "N287": [1.98, 2.67, 1.54], "N264": [3.66, 0.45, 1.04], "Si225": [2.36, 3.8, 0.33], "N151": [3.42, 1.45, -2.98], "N275": [3.65, 3.01, -0.56], "N185": [4.66, -0.39, -1.44], "H152": [4.08, 0.78, -2.56]}, "top, those over 0.1 Å from the start": {"H294": [0.0, 0.0, 0.0], "H293": [0.7, 0.37, -0.26], "N169": [1.93, 0.78, -0.84]}, "end, those over 0.1 Å from the start": {"H294": [-0.37, 0.37, -0.18], "H293": [1.68, 1.38, -0.23]}}, "other_routes_in_r²SCAN": ["It came to the given one's energies again."], "run_times": ["r²SCAN relaxation in our DFT code (292 atoms): 58 s on 16 vCPUs (AMD EPYC).", "r²SCAN single point with a search for lower states in our DFT code, 5 runs (291 to 293 atoms): 137 to 414 s each on 16 vCPUs (AMD EPYC, Intel Xeon).", "sketches of the reaction's routes from a model of springs: 5 s on 2 vCPUs (AMD EPYC).", "searches for saddles and their ends with a learned potential, and not DFT (293 atoms): 28 s on one shared H100.", "r²SCAN single point in our DFT code, 2 runs (293 atoms): 82 to 96 s each on 16 vCPUs (AMD EPYC, Intel Xeon).", "r²SCAN relaxation of a reaction's end in our DFT code, 5 runs (291 to 293 atoms): 231 to 437 s each on 16 vCPUs (AMD EPYC, Intel Xeon).", "search of the reaction's routes with the learned potential PET-MAD (293 atoms): 1,092 s on 16 vCPUs (AMD EPYC).", "r²SCAN elastic band in our DFT code, 2 runs (293 atoms): 1,243 to 1,491 s each on 32 vCPUs (AMD EPYC, Intel Xeon).", "HSE06 relaxation in our DFT code (292 atoms): 342 s on 16 vCPUs (AMD EPYC).", "HSE06 single point with a search for lower states in our DFT code, 5 runs (291 to 293 atoms): 35 to 41 s each on one H200.", "HSE06 relaxation of a reaction's end in our DFT code, 3 runs (291 to 293 atoms): 23 to 28 s each on one H200.", "HSE06 elastic band in our DFT code (293 atoms): 265 s on one H200.", "HISS single point with a search for lower states in our DFT code, 5 runs (291 to 293 atoms): 48 to 60 s each on one H200.", "RPBE single point with a search for lower states in our DFT code, 5 runs (291 to 293 atoms): 109 to 189 s each on 16 vCPUs (AMD EPYC, Intel Xeon).", "r²SCAN+rVV10 single point with a search for lower states in our DFT code, 5 runs (291 to 293 atoms): 222 to 384 s each on 16 vCPUs (AMD EPYC, Intel Xeon).", "LC-ωPBE single point with a search for lower states in our DFT code, 5 runs (291 to 293 atoms): 67 to 89 s each on one H200.", "r²SCAN displacements of hydrogen in our DFT code, 3 runs (293 atoms): 518 to 597 s each on 16 vCPUs (AMD EPYC)."]}